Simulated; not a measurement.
{"formula": "VPt2Al4", "space_group": "R-3m", "property": "magnetic moments under pressure", "method": {"name": "r²SCAN, from cells of slightly less and more volume with the shape and atoms relaxed, at 0 K", "program": "dft", "known_error": "In our tests of r²SCAN on three strongly magnetic metals, the net moment's fall with pressure was within 12% of the measured one in two of them, but three times too small in YFe₂, and in 29 crystals whose d ln m/d ln V was 1 or more, another meta-GGA found no magnetic order in half, and typically differed by a factor of two in the rest."}, "notes": ["The values leave out spin–orbit coupling.", "The remaining notes are on the crystal's structure and ground state.", "r²SCAN can give a metal moments that are too large, or that the real one lacks, and can choose the wrong order."], "structure": {"cell": {"a": 4.27, "c": 20.547}, "sites": [["V", "3a", 0, 0, 0], ["Pt", "6c", 0, 0, 0.253], ["Al", "6c", 0, 0, 0.1301], ["Al", "6c", 0, 0, 0.3848]], "relaxed_in": "r²SCAN", "starting_structure": "a guess, made by putting other elements into another crystal's structure, and relaxing or resizing it with learned potentials"}, "values": {"log_moment_slope_with_log_volume": 0.51, "hydrostatic_bulk_modulus_GPa": 159}, "ground_state": {"method": "r²SCAN", "program": "dft", "energy_above_hull_meV_per_atom": 0, "magnetic_order": "ferromagnetic"}, "notes_on_the_results": {"notes": ["With 2% less and more volume (steps of 0.02 in ln V), and the shape and atoms relaxed, in the same magnetic order, the pressure changes by +3.33 and −3.05 GPa, which is a bulk modulus of 159 GPa. Each 1% of volume changes a by 0.32% and c by 0.36%.", "The integral of the spin density's size, which is 0.44 μB per atom, changes by −1.02% when squeezed and by +1.04% when stretched, so d ln m/d ln V is 0.51. The net moment changes by −0.015 and +0.016 μB per formula unit."]}, "run_times": {"this_property": ["r²SCAN relaxation in a fixed cell, 5 runs (7 atoms, 864 k-points, spin-polarised): from 7 s (1 step) to 15 s (4 steps) on 16 vCPUs (AMD EPYC), summing to 57 s."]}}